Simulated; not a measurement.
{"film": "amorphous Ge₂As₃Se₅", "guest": "Sn", "charge": "0", "method": "Plane-wave PAW DFT in our DFT code, at Γ, in fixed periodic cells with one added atom of the guest. Many starts were proposed by a learned potential, and r²SCAN found every structure here, with a cutoff of 330 eV, coarse grids and a held total spin. Energies are single points at those structures, with a free spin and the program's search for lower electronic states, in r²SCAN, r²SCAN+rVV10 and PBEsol at 570 eV, and in HSE06 and DD-PBE0 at 510 eV. (The cutoffs are smooth, and the program's warnings quote their upper ends, 10% higher.) Another method may prefer another site, spin or path than r²SCAN's. DD-PBE0 is PBE0 with 1/ε∞ of exact exchange, here 0.14. A full shell with a wide gap was tested for a magnetic state only in r²SCAN. There is no spin–orbit coupling, and no thermal or zero-point term. A cell's highest filled and lowest empty Kohn–Sham levels are given where they lie at the guest, shifted for its images, which can put them outside the gap.", "cells": "The film is modelled by 6 periodic cells, with no surface, which were chosen from 10 for a low energy and a wide gap. First a learned NEP potential quenched them from the melt at a median rate of about 0.5 K/ps under 0.3 GPa, and the learned PET-MAD-S 1.6 annealed those. r²SCAN, in an earlier build of our DFT code, then aged each by keeping whichever of over 100 local disturbances lowered it, and r²SCAN+rVV10 relaxed it to zero stress. This record uses 2 of them.", "check_against_measurements": "This film and charge haven't been checked. In the method's main check, which it missed, singly charged ions' barriers in SiO₂ and As₂Se₃ were about a quarter too low. Six looser comparisons were from 56% too low to 31% too high, and four disputed or doubtful measurements were missed by factors of 2 to 9.", "known_errors": "Cells' barriers scatter by a median 21% of their mean. A missed chain leaves a barrier too high, and a missed site too low. Searched twice as hard from another seed, 11 barriers under 2.8 eV moved by a mean of 7% (37% at worst). Higher ones are usually too high: 11 moved by a mean of 12% (39% at worst), mostly downwards. The RPA, at r²SCAN's structures, differed from 113 full shells' barriers by a mean of 4%, and VASP's r²SCAN from 14 barriers by 1%. In cells four times as large, 9 barriers at charge +1 moved by a mean of 1.4%, and 3 other saddles weren't found again. Real films have rarer and deeper traps, and other defects, than a few small cells do.", "film_alone": {"atoms_in_a_cell": {"As": 30, "Ge": 20, "Se": 50}, "density_g_per_cm3": 4.48, "r²SCAN_permittivity_at_Γ_as_a_median_of_three_cells": {"static": 9.21, "optical": 6.99}, "gap_at_Γ_eV": {"r²SCAN": 1.32, "r²SCAN+rVV10": 1.31, "PBEsol": 1.06, "HSE06": 1.78, "DD-PBE0": 1.85}, "flaws_summed_over_these_cells": {"As with 4 bonds": 1, "Ge with 3 bonds": 2, "Ge with 2 bonds": 2, "Se with 3 bonds": 3, "Se with 1 bonds": 2}}, "definitions": "A cell's barrier is the highest top on the lowest chain of hops found that takes the guest from its lowest site to a site at least 10 Å away, and counts from the lowest site. The search, in r²SCAN, pulled the guest from the low sites in many directions, ran elastic bands between some of them, converged the saddles that mattered, and relaxed to both sides of each. The other methods were run only at the first site and r²SCAN's one or two highest tops, so they can miss their own highest. It's that atom's own barrier, with no field and no other defect. The charge is the whole cell's, and the barrier has no correction for its images. The film's strain energy is that of its atoms as they stand, with the guest taken away, over the untouched film. Its lasting change compares the last site with the first, each emptied and relaxed. Two of the film's atoms count as bonded up to 0.33 Å over their covalent radii's sum, unless both are Si, Ge, B or P and they share two or more N, O or C neighbours. A bond is listed as broken or made only if their distance also changes by over 0.5 Å, and a metal's contacts with metals, Si or Ge aren't listed.", "this_charge's_mean_energy_over_the_stablest_at_mid-gap_eV": {"r²SCAN": 0.0, "HSE06": 0.0}, "mean_barrier_eV": {"r²SCAN": 1.83, "r²SCAN+rVV10": 1.81, "PBEsol": 1.31, "HSE06": 1.87, "DD-PBE0": 1.73}, "methods_spread_percent_of_r²SCAN's": 31, "methods_agree_on_the_cells'_order": true, "rates": {"about": "log₁₀ of the rate a second of such a move, from each method's mean barrier, with an assumed prefactor of 10¹³ a second, no field, and the film and the charge unchanged. An error of 0.2 eV is 1.5 powers of ten at 400 °C.", "100 °C": {"r²SCAN": -11.7, "r²SCAN+rVV10": -11.4, "PBEsol": -4.7, "HSE06": -12.3, "DD-PBE0": -10.4, "r²SCAN's_slowest_and_fastest_cells": [-12.5, -10.9]}, "400 °C": {"r²SCAN": -0.7, "r²SCAN+rVV10": -0.6, "PBEsol": 3.2, "HSE06": -1.0, "DD-PBE0": 0.0, "r²SCAN's_slowest_and_fastest_cells": [-1.2, -0.3]}}, "by_cell": {"cell 1": {"search": "95 pulls and 6 bands met 99 sites and 10 converged saddles, in 8,471 force calls, of which the last 3,957 gained little or nothing.", "barrier_eV": {"r²SCAN": 1.89, "r²SCAN+rVV10": 1.88, "PBEsol": 1.35, "HSE06": 1.95, "DD-PBE0": 1.78}, "r²SCAN": {"lowest_site": {"film's_bonds_changed": {"broken": {"As–Se": 1, "As–As": 1, "Ge–Se": 1}, "made": {"As–Se": 1, "Ge–Se": 1}}, "neighbours_Å": "Se 2.75, As 2.81, Se 3.00, As 3.13, Se 3.17", "guest's_Bader_charge_e": 0.86, "cell's_moment_μB": 0, "film's_strain_energy_eV": 1.41, "atoms_within_3.6_Å_of_the_guest_xyz": "Se -2.73 0.16 -0.29; As -0.40 1.47 2.36; Se 1.71 -1.44 2.00; As 1.16 2.57 -1.35; Se -1.12 -2.96 0.14; Se -0.35 -0.77 -3.25"}, "highest_top": {"distance_from_the_lowest_site_Å": 3.0, "film's_bonds_changed_since_then": {"broken": {"Ge–Se": 1}, "made": {"Ge–Se": 1}}, "neighbours_Å": "Se 2.85, Se 3.01, Se 3.04, Se 3.05, Se 3.07", "guest's_Bader_charge_e": 0.95, "cell's_moment_μB": 0, "film's_strain_energy_eV": 2.02, "atoms_within_3.6_Å_of_the_guest_xyz": "Se -1.73 -1.50 1.70; Se -0.41 -2.09 -2.13; Se 0.40 1.73 -2.46; Se 3.01 0.46 0.03; Se 0.49 2.82 1.11; Ge 1.97 2.44 -0.72; As 1.02 -0.34 3.19"}, "hops": [{"top_eV": 1.89, "neighbours_at_the_top_Å": "Se 2.85, Se 3.01, Se 3.04, Se 3.05, Se 3.07", "next_site_eV": 1.07, "neighbours_there_Å": "Se 2.77, Se 2.81, As 3.04, Se 3.06", "guest_moves_Å": 5.1, "film's_largest_move_Å": 0.8}, {"top_eV": 1.52, "neighbours_at_the_top_Å": "Se 2.75, As 2.79, Se 2.90", "next_site_eV": 1.24, "neighbours_there_Å": "Se 2.75, Se 2.77, As 2.87", "guest_moves_Å": 2.8, "film's_largest_move_Å": 0.7, "lesser_sites_passed": 1}, {"top_eV": 1.59, "top_is": "the highest point of a pull or a band, as no saddle converged", "neighbours_at_the_top_Å": "Se 2.78, Se 2.93, Se 2.93, Se 3.07", "next_site_eV": 1.44, "neighbours_there_Å": "Se 2.83, Se 2.94, Se 2.95, Se 3.17, Se 3.19", "guest_moves_Å": 3.2, "film's_largest_move_Å": 0.8, "lesser_sites_passed": 2}], "film's_bonds_changed_at_the_end": {"broken": {"Ge–Se": 1}, "made": {"As–Se": 1, "Ge–Se": 1}}, "lasting_change_in_the_film_eV": 0.21}}, "cell 2": {"search": "132 pulls and 6 bands met 106 sites and 13 converged saddles, in 10,769 force calls, of which the last 3,914 gained little or nothing.", "barrier_eV": {"r²SCAN": 1.77, "r²SCAN+rVV10": 1.75, "PBEsol": 1.26, "HSE06": 1.8, "DD-PBE0": 1.67}, "r²SCAN": {"lowest_site": {"film's_bonds_changed": {"broken": {"Se–Se": 1}}, "neighbours_Å": "Se 2.69, Se 2.75, Se 3.02", "guest's_Bader_charge_e": 0.94, "cell's_moment_μB": 0, "film's_strain_energy_eV": 1.86, "atoms_within_3.6_Å_of_the_guest_xyz": "Se 0.42 0.55 -2.60; Se 1.63 -2.20 -0.22; Se -2.47 -1.43 -1.00; Ge 2.96 -0.93 1.19; Se 3.03 1.40 0.54; As -1.95 0.13 -2.86"}, "highest_top": {"distance_from_the_lowest_site_Å": 4.6, "film's_bonds_changed_since_then": {"broken": {"As–Se": 1}, "made": {"As–Se": 1}}, "neighbours_Å": "Se 2.59, Se 2.87, Se 3.12", "guest's_Bader_charge_e": 0.93, "cell's_moment_μB": 0, "film's_strain_energy_eV": 2.55, "atoms_within_3.6_Å_of_the_guest_xyz": "Se 1.46 1.59 1.43; Se -1.64 1.83 -1.48; Se 2.87 0.02 -1.22; As -1.87 -2.56 -0.52; Se -0.37 -2.19 -2.36; Se -1.90 1.65 2.31"}, "hops": [{"top_eV": 1.77, "neighbours_at_the_top_Å": "Se 2.59, Se 2.87, Se 3.12", "next_site_eV": 0.81, "neighbours_there_Å": "Se 2.71, Se 2.87, Se 2.88, As 3.15", "guest_moves_Å": 6.4, "film's_largest_move_Å": 1.2, "lesser_sites_passed": 1}, {"top_eV": 1.07, "neighbours_at_the_top_Å": "Se 2.67, As 2.89, Se 3.15", "next_site_eV": 0.95, "neighbours_there_Å": "Se 2.66, As 2.86, Ge 2.86, Se 3.18", "guest_moves_Å": 3.9, "film's_largest_move_Å": 0.8, "lesser_sites_passed": 2}], "film's_bonds_changed_at_the_end": {"broken": {"As–Se": 2, "Ge–Se": 1}, "made": {"As–Se": 2, "Ge–Se": 1}}, "lasting_change_in_the_film_eV": -0.38}}}, "doubts": ["Some of these results are doubtful; see the notes after them."], "notes_on_the_results": {"doubts": ["At the lowest site in cell 1, the guest binds to or undoes a flaw of the cell's own (As with 4 bonds, Ge with 2 bonds, Se with 1 bonds), which may hold some of the charge, and may be rarer in a real film."]}, "run_times": ["further relaxations at one charge, in r²SCAN at the searches' cutoff, in our DFT code, 2 runs (101 atoms): 183 to 206 s each on one H100.", "a stretch of the search for hops, in r²SCAN at the searches' cutoff, in our DFT code, 2 runs (101 atoms): 1,064 to 1,274 s each on one H100.", "single points in r²SCAN, with the search for lower states, in our DFT code, 6 runs (100 to 101 atoms): 386 to 1,134 s each on 8 vCPUs (AMD EPYC 9755).", "single points in r²SCAN, then r²SCAN+rVV10, then PBEsol, with the search for lower states, in our DFT code, 4 runs (101 atoms): 431 to 516 s each on 8 vCPUs (AMD EPYC 9755).", "single points in HSE06, then DD-PBE0, with the search for lower states, in our DFT code, 4 runs (101 atoms): 45 to 54 s each on one H100.", "relaxations of the film with the guest taken out, in r²SCAN at the searches' cutoff, in our DFT code, 2 runs (100 atoms): 815 to 1,193 s each on 4 vCPUs (AMD EPYC 9755)."]}